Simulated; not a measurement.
{"step": "HCOOH* → HCOO* + H*", "covered_by": "CH2CHCH2*, 3 in the cell, or 2.9 a nm²", "face": "Ir(111)", "about": "Part of a network of reactions for the thermal atomic layer deposition of Ir on itself. The slab was cut from the crystal at rev-vdW-DF2's lattice (a = 3.859 Å), and is 11.1 Å thick, with its lowest 67% of atoms held. In rev-vdW-DF2's tests of this slab with Cl, CO and an adatom, a finer k-mesh than the energies' moved an energy of adsorption by up to 0.02 eV (1.0%), a wider cell (where the site was the same) by 0.05 eV (2.3%), and more held layers by 0.06 eV (2.9%), where the percentages are of those energies' mean size.", "method": "Plane-wave PAW DFT in our DFT code. rev-vdW-DF2 made the structures and vibrations, from starts that learned potentials proposed, and r²SCAN+rVV10, optB88-vdW and RPBE are single points on those structures. optB88-vdW is close kin to rev-vdW-DF2, so their agreement shows little. RPBE has no dispersion, so it binds large fragments too weakly, to the slab and to each other. A star marks what is adsorbed. Energies are electronic, with no zero-point energy unless they say so. PET-MAD ran with D3 dispersion. The slab is Ir96, with its lowest 64 atoms held, in a cell of 1.03 nm² by 27.5 Å, with a dipole correction. Its k-mesh is 2×2 shifted for structures and 3×3 shifted for energies, which are extrapolated from a Gaussian smearing of 0.2 eV. Each energy had a search for lower electronic states. rev-vdW-DF2's also tested for a magnet, and the other methods have spin only where it found one. In a bond or a structure the slab's atoms are marked (s) and the layer's (l), and z is from the slab's highest atom under the layer alone. Atoms count as bonded within 1.22 times the sum of their covalent radii plus 0.1 Å, and hollows of different stacking aren't told apart. Wavenumbers are with the slab held still, so by the reduced mass the stretch of a bond to one of its atoms is too low, by up to about half where that atom is much the lighter. The layer is held still too, so the stretch of a heavy atom's bond to one of its light atoms can be several times too low. The layer's copies are spectators, and whatever the equation names is added to them. Every structure has that same count, which stay whole on the slab but are arranged anew, and its energy is taken against the layer alone, as its own search arranged it, which needn't be the lowest way. What is added can squeeze the spectators into the rest of a small cell, which can cost more than on a wide face at this coverage. Only a metal atom that is added, bare or in a complex, may bond to spectators, and not if one of its ligands is their like. Any other bond to one counts as another species, and so as another step. Whether such a layer would form, or last at a process's temperature, isn't tested here. Each reactant and product is at its lowest found, in a cell of its own with the whole layer.", "the_layer_alone_in_rev-vdW-DF2": {"copies_by_their_bonds": {"C to 1 Ir (×3)": 3}}, "search": "The learned potential PET-MAD began 18 scans and 40 guesses with the bonds half made, tried tops in 112 further arrangements of the spectators, and refined the lowest. DFT tried 3 of its lowest paths, and a lower one may exist. Moves between sites, of the spectators too, are taken to be faster than the step.", "known_errors": ["Against 15 barriers of small molecules on Ru, Rh, Ir and NiAl, derived from measurements (three are those of functionals that match molecular beams, one of them RPBE), the mean absolute error was 0.41 eV (46% of the mean size) in rev-vdW-DF2, 0.50 (55%) in r²SCAN+rVV10, 0.35 (39%) in optB88-vdW and 0.16 (18%) in RPBE. On average rev-vdW-DF2 put the 7 from the gas 0.56 eV (77%) too low, the 5 splittings on the surface 0.29 eV (31%) too low and the 3 recombinations 0.28 eV (22%) too high. In rev-vdW-DF2, 29 differences between them of over 0.2 eV (0.87 on average) were 58% off, and 86% had the right sign. So rev-vdW-DF2 missed our pass mark (0.2 eV and 25%, with differences under 50% off and 85% right in sign). RPBE met it. Trends between faces are barely tested. No measured case had a halogen, a precursor or a large ligand, or was on Mo or a silicide.", "That check is of clean faces. Among spectators only two values were checked, water's binding among O on Ru and CO's barrier to burning among O on Rh (with 0.44 of a layer, against the measured 0.5), and the mean absolute error was 0.18 eV (20% of the mean size) in rev-vdW-DF2, 0.33 (37%) in r²SCAN+rVV10, 0.18 (21%) in optB88-vdW and 0.27 (30%) in RPBE. These are too few for a pass.", "A lower arrangement may exist. A fragment that is no step's reactant has seldom had such a start.", "Of 161 random states and tops on covered faces, a search twice as long from another seed found one lower by over 0.1 eV for 29 (18%), by 1.12 eV at most, and only a higher one for 25. It found one for 1 of the 2 that had none.", "In 14 random cases with no spin in the narrower cells, VASP's r²SCAN+rVV10 gave the saddles' heights over their two ends within 0.008 eV of this program's on average (1.0% of their mean size), and 0.04 eV at worst."], "outcome": "The top is a saddle that was converged on DFT's forces, with a negative curvature along its mode. DFT relaxations from its two sides gave the structures before and after it. Those could stop at 0.05 eV/Å, so either may be a shelf and no true minimum.", "top_above_the_reactants_eV": {"covered": {"rev-vdW-DF2": 0.13, "r²SCAN+rVV10": 0.13, "optB88-vdW": 0.13, "RPBE": 0.21, "range": "0.08 eV, 53% of their mean size (0.00 eV without RPBE)"}, "clean": {"rev-vdW-DF2": 0.39, "r²SCAN+rVV10": 0.41, "optB88-vdW": 0.37, "RPBE": 0.43}}, "top_above_the_free_molecule_eV": {"covered": {"rev-vdW-DF2": -0.51, "r²SCAN+rVV10": -0.73, "optB88-vdW": -0.55, "RPBE": 0.56, "range": "1.29 eV, 220% of their mean size (0.22 eV without RPBE)", "signs": "differ, but only by RPBE's"}, "clean": {"rev-vdW-DF2": -0.35, "r²SCAN+rVV10": -0.55, "optB88-vdW": -0.38, "RPBE": 0.37}}, "top_above_the_products_eV": {"covered": {"rev-vdW-DF2": 0.89, "r²SCAN+rVV10": 1.09, "optB88-vdW": 0.82, "RPBE": 0.5, "range": "0.59 eV, 72% of their mean size (0.27 eV without RPBE)"}, "clean": {"rev-vdW-DF2": 1.01, "r²SCAN+rVV10": 1.2, "optB88-vdW": 1.0, "RPBE": 0.85}}, "reaction_energy_eV": {"covered": {"rev-vdW-DF2": -0.76, "r²SCAN+rVV10": -0.96, "optB88-vdW": -0.69, "RPBE": -0.29, "range": "0.67 eV, 99% of their mean size (0.27 eV without RPBE)", "signs": "agree"}, "clean": {"rev-vdW-DF2": -0.62, "r²SCAN+rVV10": -0.78, "optB88-vdW": -0.63, "RPBE": -0.43}}, "rise_of_the_top_from_the_clean_face_eV": {"rev-vdW-DF2": -0.16, "r²SCAN+rVV10": -0.18, "optB88-vdW": -0.17, "RPBE": 0.19, "range": "0.37 eV, 211% of their mean size (0.02 eV without RPBE)", "signs": "differ, but only by RPBE's"}, "rates": {"about": "By transition-state theory, at kT/h over the highest in free energy of the top and the two sides, with no tunnelling, diffusion or count of equivalent paths. Where two fragments meet, a constant is per site, and is to be multiplied by both coverages. The adsorbate's atoms vibrate harmonically on a rigid slab, with imaginary modes and those under 50 cm⁻¹ raised to that, which understates the entropy of what is loosely bound. They leave out the layer's own vibrations and the entropy of its arrangements.", "°C": [200, 300, 400], "forward": {"rev-vdW-DF2_zero_point_change_to_the_top_eV": -0.15, "rev-vdW-DF2_prefactor_over_the_top_at_300_°C_per_s": "2.7e+12", "log10_rate_constant_per_s": {"rev-vdW-DF2": [12.6, 12.6, 12.6], "r²SCAN+rVV10": [12.5, 12.6, 12.6], "optB88-vdW": [12.5, 12.6, 12.6], "RPBE": [11.7, 11.9, 12.0], "range": [0.9, 0.7, 0.6], "range_without_RPBE": [0.1, 0.0, 0.0]}}, "backward": {"rev-vdW-DF2_zero_point_change_to_the_top_eV": -0.1, "rev-vdW-DF2_prefactor_over_the_top_at_300_°C_per_s": "3.0e+13", "log10_rate_constant_per_s": {"rev-vdW-DF2": [5.0, 6.6, 7.6], "r²SCAN+rVV10": [2.8, 4.8, 6.1], "optB88-vdW": [5.7, 7.1, 8.1], "RPBE": [9.2, 10.0, 10.5], "range": [6.4, 5.2, 4.4], "range_without_RPBE": [2.9, 2.3, 2.0]}}, "from_the_gas": {"about": "Of an ideal gas that is trapped at every collision, and then either leaves or takes this step, on 15 sites a nm². It assumes a free way to where the path begins, which may be a ready hole in the layer, so the real chance may be orders of magnitude lower.", "collisions_per_site_and_s_at_10_Pa": [12000.0, 11000.0, 10000.0], "log10_chance_per_collision_if_the_way_in_is_free": {"rev-vdW-DF2": [0.0, 0.0, -0.1], "r²SCAN+rVV10": [0.0, 0.0, 0.0], "optB88-vdW": [0.0, 0.0, 0.0], "RPBE": [-8.7, -7.8, -7.2], "range": [8.7, 7.8, 7.2], "range_without_RPBE": [0.0, 0.0, 0.1]}}}, "in_rev-vdW-DF2": {"apart": {"HCOOH*": "O to 1 Ir", "H*": "H to 1 Ir", "HCOO*": "O to 1 Ir (×2)"}, "along_the_path": {"before": {"eV_against_the_top_on_the_structures_mesh": -0.14, "parting_O4–H5_Å": 1.04, "bonded": "O to 1 Ir"}, "top": {"eV_against_the_top_on_the_structures_mesh": 0.0, "parting_O4–H5_Å": 1.33, "bonded": "O to 1 Ir; H to 1 Ir"}, "after": {"eV_against_the_top_on_the_structures_mesh": -0.11, "parting_O4–H5_Å": 2.22, "bonded": "O to 1 Ir; H to 1 Ir"}}, "at_the_top": {"bonds_to_the_slab_Å": {"O1–Ir(s)": [2.17], "H5–Ir(s)": [1.78]}, "own_bonds_Å": {"O1–C2": 1.26, "C2–H3": 1.11, "C2–O4": 1.27}, "bader_charge_e": -0.27, "bader_charges_e": {"O1": -1.11, "C2": 1.58, "H3": 0.06, "O4": -1.09, "H5": 0.28}, "work_function_eV": {"the_layer_alone": 4.14, "with_it": 4.15}, "wavenumbers_cm-1": "761i 67 105 132 254 286 376 690 710 953 968 1298 1338 1587 2894", "to_the_nearest_spectators_Å": ["O1–H(l) 2.41", "O4–H(l) 2.49", "O4–H(l) 2.84"], "structure_Å": "O1 0.00 0.00 1.99; C2 0.61 0.67 2.88; H3 0.55 0.25 3.90; O4 1.28 1.74 2.75; H5 1.32 2.11 1.48; Ir(s) -0.07 0.26 -0.16; Ir(s) 1.29 2.62 -0.22; H(l) -2.24 -0.75 2.47; H(l) 0.36 4.05 2.53; H(l) 2.40 4.32 2.45"}}, "notes": ["In RPBE the reactant lies above the free molecule at this structure, so barriers and rates from that state mean little there."], "doubts": ["The barrier to getting through the layer from the gas has no estimate here, and may be what limits this step."], "run_times": ["a search for a fragment's layers with the learned potential PET-MAD (152 atoms): 3,305 s on 16 vCPUs (AMD EPYC).", "anneals by molecular dynamics, and relaxations with a learned potential, and not DFT (120 atoms): 92 s on one shared H100.", "relaxations with a learned potential, and not DFT (120 atoms): 2 s on one shared H100.", "rev-vdW-DF2 relaxation of a slab in our DFT code, 5 runs (120 atoms): 87 to 184 s each on 16 vCPUs (AMD EPYC).", "rev-vdW-DF2 single point on a slab in our DFT code, with a search for lower electronic states, 4 runs (120 to 125 atoms): 62 to 1,254 s each on 16 vCPUs (AMD EPYC, Intel Xeon).", "a search for a fragment's poses with the learned potential PET-MAD (101 atoms): 772 s on 16 vCPUs (AMD EPYC).", "a search for a step's saddles with the learned potential PET-MAD, 2 runs (101 to 125 atoms): 1,912 to 2,401 s each on 16 vCPUs (AMD EPYC, Intel Xeon).", "a search for a fragment's poses among spectators with the learned potential PET-MAD (125 atoms): 786 s on 16 vCPUs (Intel Xeon).", "rev-vdW-DF2 search for a saddle and its ends in our DFT code, with the learned potential PET-MAD choosing the steps (125 atoms): 2,424 s on 16 vCPUs (Intel Xeon).", "r²SCAN+rVV10 single point on a slab in our DFT code, with a search for lower electronic states, 2 runs (120 to 125 atoms): 265 to 332 s each on 16 vCPUs (AMD EPYC).", "optB88-vdW single point on a slab in our DFT code, with a search for lower electronic states, 2 runs (120 to 125 atoms): 79 to 81 s each on 16 vCPUs (AMD EPYC).", "RPBE single point on a slab in our DFT code, with a search for lower electronic states, 2 runs (120 to 125 atoms): 95 to 214 s each on 16 vCPUs (AMD EPYC, Intel Xeon).", "rev-vdW-DF2 force constants of an adsorbate by finite differences in our DFT code (125 atoms): 1,828 s on 16 vCPUs (Intel Xeon)."]}